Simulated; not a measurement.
{"formula": "Ca2LaAl9", "space_group": "R-3m", "property": "electric field gradients and quadrupole couplings", "method": {"name": "r²SCAN", "program": "dft", "known_error": "In our tests on 74 crystals, 83 quadrupole couplings of various elements lay typically 10% from the measured ones, and within 25% four times in five, though small ones can be far off."}, "notes": ["The gradients are for atoms at rest. Vzz is the tensor's principal value of largest size. A coupling is the size of eQVzz/h, for the isotope's tabulated quadrupole moment Q (Stone, IAEA, INDC(NDS)-0833, 2021). A site's number counts its element's sites in the structure's order."], "caution": "Some of these results are doubtful; see the notes after them.", "structure": {"cell": {"a": 5.648, "c": 26.685}, "sites": [["Ca", "6c", 0, 0, 0.142], ["La", "3a", 0, 0, 0], ["Al", "3b", 0, 0, 0.5], ["Al", "6c", 0, 0, 0.3354], ["Al", "18h", 0.1643, 0.8357, 0.2513]], "relaxed_in": "r²SCAN", "starting_structure": "a calculated one from the Alexandria database"}, "values": {"sites": {"Ca": {"Vzz_1e21_V_per_m2": -0.15, "asymmetry": 0.0, "isotope": "43Ca", "quadrupole_coupling_size_MHz": 0.146, "highest_NQR_line_MHz": 0.031}, "La": {"Vzz_1e21_V_per_m2": 3.02, "asymmetry": 0.0, "isotope": "139La", "quadrupole_coupling_size_MHz": 15.1, "highest_NQR_line_MHz": 3.23}, "Al1": {"Vzz_1e21_V_per_m2": 0.7, "asymmetry": 0.0, "Vzz_axis": "along c", "isotope": "27Al", "quadrupole_coupling_size_MHz": 2.5, "highest_NQR_line_MHz": 0.749}, "Al2": {"Vzz_1e21_V_per_m2": -0.82, "asymmetry": 0.0, "Vzz_axis": "along c", "isotope": "27Al", "quadrupole_coupling_size_MHz": 2.9, "highest_NQR_line_MHz": 0.869}, "Al3": {"Vzz_1e21_V_per_m2": 0.57, "asymmetry": 0.75, "Vzz_axis": "at 76° to its shortest bond (to Al)", "isotope": "27Al", "quadrupole_coupling_size_MHz": 2.01, "highest_NQR_line_MHz": 0.555}}}, "ground_state": {"method": "r²SCAN", "program": "dft", "energy_above_hull_meV_per_atom": 0, "magnetic_order": "none"}, "notes_on_the_results": {"notes": ["By Löwdin's projections, Al1's p orbital along the axis of Vzz holds 0.69 electrons, and the two across it 0.85 each on average; Al2's p orbital along the axis of Vzz holds 0.69 electrons, and the two across it 0.69 each on average; Al3's p orbital along the axis of Vzz holds 0.67 electrons, and the two across it 0.78 each on average. These counts move charge from anions to cations, so they compare only between sites with like neighbours, and to about 0.03 electron. In our tests an imbalance of under 0.2 electron followed the gradient poorly.", "At Ca and La, a coarser mesh of k-points may change the gradient by up to a quarter, or by 0.04 × 10²¹ V/m² where it is small."]}, "run_times": {"this_property": ["r²SCAN single point with electric field gradients (12 atoms, 864 k-points): 8 s on 16 vCPUs (AMD EPYC).", "r²SCAN single point with electric field gradients (12 atoms, 392 k-points): 11 s on 4 vCPUs (AMD EPYC).", "r²SCAN single point (12 atoms, 392 k-points): 14 s on 4 vCPUs (AMD EPYC).", "Together these used 3.8 vCPU-minutes."]}}